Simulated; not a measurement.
{"formula": "BaRuV2O8", "space_group": "C2/m", "property": "a calculation that gave no result", "of": {"calculation": "magnetocrystalline anisotropy", "settings": {"functional": "r2SCAN", "self-consistent": false}}, "method": {"name": "magnetocrystalline anisotropy, for the crystal as relaxed in r²SCAN", "program": "dft"}, "notes": ["The remaining notes are on the crystal's structure and ground state.", "r²SCAN can choose the wrong magnetic order, or give one to a crystal that really has none."], "caution": "The crystal's structure or ground state is in some doubt; see the notes after the results.", "structure": {"cell": {"a": 8.666, "b": 5.588, "c": 7.6, "beta": 93.72}, "sites": [["Ba", "2a", 0, 0, 0], ["Ru", "2c", 0, 0, 0.5], ["V", "4i", 0.3708, 0, 0.7055], ["O", "4i", 0.2243, 0, 0.5492], ["O", "4i", 0.3115, 0, 0.9083], ["O", "8j", -0.0161, 0.2408, 0.6856]], "relaxed_in": "r²SCAN", "starting_structure": "a calculated one from the Open Quantum Materials Database"}, "ground_state": {"method": "r²SCAN", "program": "dft", "energy_above_hull_meV_per_atom": 27, "magnetic_order": "antiferromagnetic"}, "notes_on_the_results": {"notes": ["The anisotropy is not settled, since second variation couldn't be solved, and self-consistent runs alone aren't made for an order of so low a symmetry. The finest k-mesh has 48 points, with a smearing of 0.05 eV.", "The remaining notes are on the crystal's structure and ground state.", "In its magnetic order, a distortion strains the crystal by up to 0.7% and shifts atoms by up to 0.05 Å, which is averaged out in the structure that is given.", "Without a U, the gap in r²SCAN of a compound with moments on an open d shell can be several times too narrow.", "The ground state leaves out spin–orbit coupling, which is strong on Ru, and can change or remove the moments, and with them the order and any gap."]}, "run_times": {"this_calculation": ["r²SCAN single point with force-theorem magnetic anisotropy, stopped by an error (24 atoms, 48 k-points, spin-polarised): 43 s on 16 vCPUs (AMD EPYC).", "r²SCAN single point (24 atoms, 48 k-points, spin-polarised): 20 s on 16 vCPUs (AMD EPYC).", "pymatgen, Ewald sums of magnetic dipoles: 1 s on 4 vCPUs (AMD EPYC).", "Together these used 17 vCPU-minutes."]}}